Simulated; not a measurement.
{"material": "amorphous Ge₂₇S₃₀Se₂₈Te₁₅", "family": "selector and phase-change alloys", "design": {"base": "Ge", "second": "Se", "second_percent": 28, "third": "Te", "third_percent": 15, "fourth": "S", "fourth_percent": 30}, "nominal_atomic_percent": {"Ge": 27.0, "S": 30.0, "Se": 28.0, "Te": 15.0}, "method": "A learned potential (a NEP) cooled 6 melts of about 100 atoms (starting temperature 1200 K) at 0.7 K/ps, under 0.3 GPa, and another, PET-MAD, annealed them. r²SCAN+rVV10 then relaxed each glass's atoms and volume at 0 K. The melts were cooled under a load, which was chosen to bring six trial glasses near their measured densities. So fast a quench leaves more disorder than a real glass has, and the composition may really crystallise or unmix. VASP then calculated the cells in r²SCAN+rVV10 at one k-point, without spin. A cell counts as relaxed if no force is over 0.15 eV/Å. A learned potential proposes how the ions follow a strain or a field, and directions in which it slides are pinned. That can leave one cell's modulus a fifth too high. The moduli are Voigt's averages, an upper bound. Neighbours are counted within 0.4 Å of the sum of their covalent radii but not across four-membered rings, and their means are over the atoms. The mean bond length averages each kind of bond's median. The formation energy is from the elements' crystals and molecules, whose runs had their own cutoff and k-meshes, with no correction. The electrons' responses are plain r²SCAN's. The spectrum is of independent electrons on a finer mesh, with the empty bands raised by HSE06's shift. Tauc's line is fitted where α is 100,000 to 400,000 per cm. The index is at 1550 nm, from that spectrum alone. The index leaves out the defects' absorption, below the Tauc gap or under 0.25 eV in r²SCAN. A nearly gapless cell's index can be a fifth from the others'.", "check_against_measurements": {"summary": "Against measurements on chalcogenide films and glasses, this method's mean error, and its root-mean-square error in a change, were: density 3% low and 4% (32 cases, and 1 with no value); Young's modulus 14% low and 20% (32 cases); index 7% high and 11% (18 cases); dielectric constant κ 4% high and 24% (8 cases, and 2 with no value); Tauc gap 22% low and 29% (27 cases). Over amorphous materials of all sorts, they were 1% high and 2% for 50 bond lengths, and 1% high and 13% for 53 coordination numbers. Between like materials the Tauc gap did no better than predicting no change. There were too few cases to judge dielectric constant κ. No formation energy or thermal conductivity was compared.", "properties": {"density": {"bar": "met", "least_change_taken_as_resolved": "10%"}, "Young's modulus": {"bar": "missed, with an error in a change of 20%, against a bar of 13% and 44% for predicting no change", "least_change_taken_as_resolved": "22%"}, "refractive index": {"bar": "missed, with an error in a change of 11%, against a bar of 3.5% and 22% for predicting no change", "least_change_taken_as_resolved": "13%"}, "mean bond length": {"bar": "missed, with an error in a change of 2.7% among films, against a bar of 2% and 22% for predicting no change", "least_change_taken_as_resolved": "4%"}, "mean coordination number": {"bar": "missed, with an error in a change of 13% (15% among films), against a bar of 10% and 69% for predicting no change", "least_change_taken_as_resolved": "17%"}}, "failed": {"Tauc gap, between like materials": "an error in a change of 29%, against a bar of 9% and 24% for predicting no change"}}, "remarks": ["Tauc's line is fitted to the cells' mean r²SCAN spectrum of independent electrons, raised by that much, where α is 100,000 to 400,000 cm⁻¹."], "density_g_per_cm3": {"mean": 3.82, "standard_error": 0.033, "cells": 6}, "youngs_modulus_gpa": {"mean": 15.517, "standard_error": 0.954, "cells": 6}, "refractive_index": {"mean": 2.42, "standard_error": 0.036, "cells": 4}, "static_dielectric_constant": {"mean": 8.04, "standard_error": 0.363, "cells": 4}, "tauc_gap_ev": {"mean": 1.652, "standard_error": 0.059, "cells": 4}, "mean_coordination": {"mean": 2.54, "standard_error": 0.005, "cells": 6}, "mean_bond_length_angstrom": {"mean": 2.357, "standard_error": 0.002, "cells": 6}, "formation_energy_ev_per_atom": {"mean": -0.186, "standard_error": 0.004, "cells": 6}, "reuss_lower_bound_on_youngs_modulus_gpa": 13.582, "neighbours": {"Ge": {"S": {"number": 2.056, "median_distance_angstrom": 2.24}, "Se": {"number": 1.722, "median_distance_angstrom": 2.375}, "Te": {"number": 0.204, "median_distance_angstrom": 2.591}}, "S": {"Ge": {"number": 1.85, "median_distance_angstrom": 2.24}, "Se": {"number": 0.033, "median_distance_angstrom": 2.211}, "Te": {"number": 0.1, "median_distance_angstrom": 2.42}}, "Se": {"Ge": {"number": 1.661, "median_distance_angstrom": 2.375}, "S": {"number": 0.036, "median_distance_angstrom": 2.211}, "Se": {"number": 0.083, "median_distance_angstrom": 2.367}, "Te": {"number": 0.226, "median_distance_angstrom": 2.564}}, "Te": {"Ge": {"number": 0.367, "median_distance_angstrom": 2.591}, "S": {"number": 0.2, "median_distance_angstrom": 2.42}, "Se": {"number": 0.422, "median_distance_angstrom": 2.564}, "Te": {"number": 1.044, "median_distance_angstrom": 2.741}}}, "spectrum": {"note": "Near and below the gap it includes the defect states that so fast a quench leaves.", "photon_energy_ev": [0.7, 1.2, 1.7, 2.2, 2.7, 3.2, 3.7, 4.2, 4.7], "epsilon_2": [0.0, 0.0, 0.3, 1.192, 2.535, 4.261, 5.081, 5.397, 5.227]}, "notes_on_the_results": {"remarks": ["HSE06's highest filled and lowest empty levels at Γ, which may be a defect's, lie 1.98, 1.41, 1.50, 1.24 eV apart in the cells. It puts the six levels on each side of the gap 0.57 eV further apart, on average, than r²SCAN does.", "The cells' own indices are 2.336, 2.460, 2.385, 2.496, and those cells' mean density is 3.801 g/cm³."]}, "run_times": ["melt and quench on a learned NEP in LAMMPS, and an anneal on PET-MAD-S 1.6, 6 runs (100 atoms): 713 to 1,159 s each on 4 vCPUs (AMD EPYC, Intel Xeon).", "r²SCAN+rVV10 relaxation in VASP, 6 runs (100 atoms): 582 to 1,425 s each on 16 vCPUs (AMD EPYC, Intel Xeon).", "r²SCAN response to a field in VASP, 4 runs (100 atoms): 1,890 to 3,670 s each on 16 vCPUs (AMD EPYC, Intel Xeon).", "r²SCAN+rVV10 force constants in VASP, 4 runs (100 atoms): 702 to 791 s each on 16 vCPUs (AMD EPYC, Intel Xeon).", "r²SCAN+rVV10 elastic constants in VASP, 6 runs (100 atoms): 778 to 1,874 s each on 16 vCPUs (AMD EPYC, Intel Xeon).", "HSE06 levels in VASP, 4 runs (100 atoms): 182 to 239 s each on 16 vCPUs (AMD EPYC).", "r²SCAN optical spectrum in VASP, 4 runs (100 atoms): 475 to 1,326 s each on 16 vCPUs (AMD EPYC, Intel Xeon)."]}